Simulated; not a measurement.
{"formula": "C2H12FeN10O6", "space_group": "P-1", "property": "magnetic moments under pressure", "method": {"name": "r²SCAN+rVV10, from cells of slightly less and more volume with the shape and atoms relaxed, at 0 K", "program": "dft", "known_error": "In our tests of r²SCAN on three strongly magnetic metals, the net moment's fall with pressure was within 12% of the measured one in two of them, but three times too small in YFe₂, and in 29 crystals whose d ln m/d ln V was 1 or more, another meta-GGA found no magnetic order in half, and typically differed by a factor of two in the rest."}, "notes": ["Its molecules, chains or layers are only weakly bound to one another, so the modulus, and any slope per GPa, is rough.", "The remaining notes are on the crystal's structure and ground state.", "Without a U, r²SCAN+rVV10 can turn an insulating salt or complex with moments into a metal.", "r²SCAN+rVV10 can give a metal moments that are too large, or that the real one lacks, and can choose the wrong order."], "caution": "The crystal's structure or ground state is in some doubt; see the notes after the results.", "values": {"log_moment_slope_with_log_volume": -0.28, "hydrostatic_bulk_modulus_GPa": 17.6}, "structure": {"cell": {"a": 6.11, "b": 6.64, "c": 7.567, "alpha": 77.64, "beta": 74.96, "gamma": 70.91}, "sites": [["Fe", "1a", 0, 0, 0], ["C", "2i", 0.2005, 0.1251, 0.5663], ["O", "2i", 0.1347, 0.2165, 0.0542], ["O", "2i", 0.3385, 0.8004, 0.9285], ["O", "2i", 0.3608, 0.4538, 0.7996], ["N", "2i", 0.0246, 0.1499, 0.719], ["N", "2i", 0.1141, 0.6814, 0.5228], ["N", "2i", 0.1147, 0.2295, 0.4148], ["N", "2i", 0.1688, 0.728, 0.3431], ["N", "2i", 0.4266, 0.0092, 0.579], ["H", "2i", 0.1574, 0.22, 0.1781], ["H", "2i", 0.2239, 0.305, 0.9584], ["H", "2i", 0.2903, 0.5208, 0.69], ["H", "2i", 0.341, 0.6629, 0.8933], ["H", "2i", 0.4173, 0.8715, 0.812], ["H", "2i", 0.4702, 0.6226, 0.2422]], "relaxed_in": "r²SCAN+rVV10", "starting_structure": "a measured one from the Crystallography Open Database"}, "ground_state": {"method": "r²SCAN+rVV10", "program": "dft", "energy_above_hull_meV_per_atom": 223, "magnetic_order": "ferromagnetic", "kind_of_order_is_decided_in_this_method": false}, "notes_on_the_results": {"notes": ["With 2% less and more volume (steps of 0.02 in ln V), and the shape and atoms relaxed, in the same magnetic order, the pressure changes by +0.36 and −0.34 GPa, which is a bulk modulus of 17.6 GPa. Each 1% of volume changes a by 0.47%, b by 0.86% and c by 0.03%, and the angles too.", "The integral of the spin density's size, which is 0.16 μB per atom, changes by +0.50% when squeezed and by −0.63% when stretched, so d ln m/d ln V is −0.28. The net moment doesn't change.", "The remaining notes are on the crystal's structure and ground state.", "Its volume ends 9% smaller than in the measured structure from which it began. The calculation leaves out thermal and zero-point expansion.", "The magnetic order is undecided, since the lowest states are too close to rank with confidence."]}, "run_times": {"this_property": ["r²SCAN+rVV10 relaxation in a fixed cell, 11 runs (31 atoms, 336 k-points, spin-polarised): from 55 s (1 step) to 3.5 min (10 steps) on 16 vCPUs (AMD EPYC), summing to 28 min."]}}